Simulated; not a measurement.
{"formula": "ZnSnSi2O6", "space_group": "C2/c", "property": "band gap under pressure", "method": {"name": "r²SCAN, from cells of slightly less and more volume with the shape and atoms relaxed, at 0 K", "program": "dft", "known_error": "In our tests of r²SCAN on nine mostly stiff crystals without moments, the gap's dE/d ln V was on average 1.0 eV from the measured one and its dE/dP 7 meV per GPa, though a soft crystal's error per GPa can be many times that."}, "notes": ["The slopes leave out spin–orbit coupling, which can change them.", "The remaining notes are on the crystal's structure and ground state.", "The gap in r²SCAN is typically 20 to 30% too narrow, by our tests."], "caution": "Some of these results are doubtful; see the notes after them.", "structure": {"cell": {"a": 10.815, "b": 9.629, "c": 5.437, "beta": 110.2}, "sites": [["Zn", "4e", 0, 0.2132, 0.25], ["Sn", "4e", 0, 0.6498, 0.25], ["Si", "8f", 0.2285, 0.0945, 0.7192], ["O", "8f", 0.0905, 0.1812, 0.6179], ["O", "8f", 0.1441, 0.3071, 0.167], ["O", "8f", 0.2277, -0.0084, 0.9586]], "relaxed_in": "r²SCAN", "starting_structure": "a calculated one from the Materials Project"}, "values": {"gap_slope_with_pressure_meV_per_GPa": null, "gap_slope_with_log_volume_eV": null, "least_direct_gap_slope_with_log_volume_eV": null, "hydrostatic_bulk_modulus_GPa": 66.9}, "ground_state": {"method": "r²SCAN", "program": "dft", "energy_above_hull_meV_per_atom": 86, "band_gap_eV": 3.61, "band_gap_with_spin_orbit_eV": 3.59, "magnetic_order": "none"}, "notes_on_the_results": {"notes": ["With 2% less and more volume (steps of 0.02 in ln V), and the shape and atoms relaxed, the pressure changes by +1.36 and −1.31 GPa, which is a bulk modulus of 66.9 GPa. Each 1% of volume changes a by 0.03%, b by 0.83% and c by 0.18%, and the angles too.", "The r²SCAN gap changes by −3 meV when squeezed and by +14 meV when stretched. Those make no single slope. The squeezed side alone gives a dE/d ln V of 0.14 eV and the stretched side 0.72, and neither counts as a result.", "The least direct gap changes by −8 meV when squeezed and by +17 meV when stretched. Those make no single slope. The squeezed side alone gives a dE/d ln V of 0.38 eV and the stretched side 0.87, and neither counts as a result.", "The remaining notes are on the crystal's structure and ground state.", "The crystal's relaxation moved far from the starting structure."]}, "run_times": {"this_property": ["r²SCAN relaxation in a fixed cell, 7 runs (20 atoms, 144 k-points): from 21 s (3 steps) to 37 s (6 steps) on 16 vCPUs (Intel Xeon), summing to 3.2 min.", "r²SCAN single point with band energies, 3 runs (20 atoms, 40 k-points, bands at 62 k-points): 9 to 14 s each on 16 vCPUs (Intel Xeon), summing to 34 s.", "Together these used 61 vCPU-minutes."]}}